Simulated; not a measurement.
{"formula": "Ti4Mn3Ru", "space_group": "P4/mmm", "property": "magnetic moments under pressure", "method": {"name": "r²SCAN, from cells of slightly less and more volume with the shape and atoms relaxed, at 0 K", "program": "dft", "known_error": "In our tests of r²SCAN on three strongly magnetic metals, the net moment's fall with pressure was within 12% of the measured one in two of them, but three times too small in YFe₂, and in 29 crystals whose d ln m/d ln V was 1 or more, another meta-GGA found no magnetic order in half, and typically differed by a factor of two in the rest."}, "notes": ["r²SCAN can give V, Cr or Mn moments that are too large, or that the real metal lacks, and may then make it far too soft. In one test, on ten metals in which a third or more of the atoms were of those elements and had at least 1 μB, three bulk moduli were 24 to 43% below the measured ones, and the rest within 18%.", "The remaining notes are on the crystal's structure and ground state.", "r²SCAN can give a metal moments that are too large, or that the real one lacks, and can choose the wrong order."], "values": {"log_moment_slope_with_log_volume": 4.44, "hydrostatic_bulk_modulus_GPa": 120}, "structure": {"cell": {"a": 3.038, "c": 12.112}, "sites": [["Ti", "2g", 0, 0, 0.1303], ["Ti", "2g", 0, 0, 0.3731], ["Mn", "1c", 0.5, 0.5, 0], ["Mn", "2h", 0.5, 0.5, 0.248], ["Ru", "1d", 0.5, 0.5, 0.5]], "relaxed_in": "r²SCAN", "starting_structure": "a guess, made by putting other elements into another crystal's structure, and relaxing or resizing it with learned potentials"}, "ground_state": {"method": "r²SCAN", "program": "dft", "energy_above_hull_meV_per_atom": 0, "magnetic_order": "ferrimagnetic"}, "notes_on_the_results": {"notes": ["With 2% less and more volume (steps of 0.02 in ln V), and the shape and atoms relaxed, in the same magnetic order, the pressure changes by +2.49 and −2.31 GPa, which is a bulk modulus of 120 GPa. Each 1% of volume changes a by 0.34% and c by 0.32%.", "The integral of the spin density's size, which is 1.19 μB per atom, changes by −7.89% when squeezed and by +9.85% when stretched, so d ln m/d ln V is 4.44. The net moment changes by −0.161 and +0.110 μB per formula unit."]}, "run_times": {"this_property": ["r²SCAN relaxation in a fixed cell, 7 runs (8 atoms, 768 k-points, spin-polarised): from 19 s (3 steps) to 31 s (5 steps) on 16 vCPUs (AMD EPYC), summing to 2.9 min."]}}